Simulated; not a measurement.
{"formula": "AuZn2", "space_group": "Cmcm", "property": "relaxed structure and formation energy", "method": {"name": "r²SCAN", "program": "our DFT code", "known_error": "On alloys and other crystals with few anions or none in our tests, it missed measured formation enthalpies by 0.05 eV per atom and volumes by 1.5% on average. Its competing phases and elements may have used any of our builds. Put on one zero, their energies agreed within 0.13 meV per atom in nine of ten, but about one magnetic run in fifty ended in another state."}, "notes": ["The values with spin–orbit coupling rest on a further run, with no atom moved. All the others leave it out. In our tests on six compounds, our DFT code and VASP differed by 0.01 eV per atom on average in the coupling's effect on the formation energy.", "The hull is built from a list of measured and predicted phases of these elements, in the same method. Most of those were relaxed by a learned potential and then loosely by DFT, which in a few left the potential's cell as it was.", "In our tests the cohesive energies of 22 transition metals missed by 0.4 eV per atom on average, and a compound carries its elements' errors in proportion.", "The states at the Fermi level are averaged over about 0.1 eV.", "A label such as Zn1 counts that element's sites, in the structure's order.", "The formation energy is relative to fcc Au and hcp Zn."], "structure": {"cell": {"a": 3.798, "b": 12.277, "c": 3.898}, "sites": [["Au", "4c", 0, 0.0963, 0.25], ["Zn", "4c", 0, 0.4242, 0.25], ["Zn", "4c", 0, 0.7502, 0.25]], "relaxed_in": "r²SCAN", "before_relaxation": {"source": "a calculated one from the Alexandria database", "space_group": "Cmcm", "cell": {"a": 3.549, "b": 13.038, "c": 4.129}, "sites": [["Au", "4c", 0, 0.1012, 0.25], ["Zn", "4c", 0, 0.4309, 0.25], ["Zn", "4c", 0, 0.7578, 0.25]]}}, "values": {"formation_energy_eV_per_atom": -0.177, "energy_above_hull_meV_per_atom": 20, "cohesive_energy_eV_per_atom": 2.3, "band_gap_eV": 0.0, "states_at_fermi_level_per_eV_per_atom": 0.24, "unenhanced_sommerfeld_coefficient_mJ_per_K2_per_mol_of_atoms": 0.55, "density_g_per_cm3": 11.98, "volume_Å3_per_atom": 15.15, "magnetic_order": "none", "formation_energy_with_spin_orbit_eV_per_atom": -0.19, "band_gap_with_spin_orbit_eV": 0.0, "states_at_fermi_level_with_spin_orbit_per_eV_per_atom": 0.23, "dimensions_of_bonding": 3, "is_polar": false, "nearest_neighbours_Å": {"Au–Zn": 2.68, "Zn–Zn": 2.69}, "neighbours": {"Au": "10 Zn at 2.68 to 2.84 Å and 2 Au at 3.06 Å [cuboctahedron]", "Zn1": "6 Zn (2 at 2.69, 2 at 2.86 and 2 at 2.90 Å) and 6 Au (4 at 2.73 and 2 at 2.84 Å) [cuboctahedron]", "Zn2": "4 Au (2 at 2.68 and 2 at 2.71 Å) and 8 Zn (4 at 2.72, 2 at 2.86 and 2 at 2.90 Å) [cuboctahedron]"}, "lowest_mixture_of_other_formulas": [{"formula": "Au2Zn3", "space_group": "Cmcm", "share_of_atoms": 0.556, "formation_energy_eV_per_atom": -0.211, "structure_is_from": "Alexandria"}, {"formula": "AuZn3", "space_group": "Pm-3n", "share_of_atoms": 0.444, "formation_energy_eV_per_atom": -0.18, "structure_is_from": "the Materials Project"}], "energy_above_that_mixture_meV_per_atom": 20}, "notes_on_the_results": {"notes": ["DFT reaches this structure both by itself and after a learned potential has taken the relaxation's first steps. No distortion of lower symmetry was looked for, except any that an order of spins or orbitals brings, so the crystal may be unstable against one.", "Another structure of this formula, one built by analogy with a form of Mg₂Au, in space group Pnma, lies 20 meV per atom below the crystal. That structure has a formation energy of −0.196 eV per atom and 15.4 Å³ per atom, and is listed with 12 atoms in its primitive cell. On its own mesh of k-points, that structure's gap is zero in r²SCAN.", "No lower state came from starting with parallel spins."]}, "run_times": {"relaxation_and_ground_state": ["The learned potential PET-MAD, first guess at the structure, which DFT may not use (6 atoms): 8 s on 4 vCPUs (AMD EPYC).", "Our DFT code, r²SCAN single point, 6 runs (6 atoms): from 9 s (400 k-points, light settings) to 22 s (972 k-points) on 4 vCPUs (Intel Xeon), summing to 91 s.", "Our DFT code, r²SCAN relaxation, 3 runs (6 atoms): from 14 s (200 k-points, 6 steps) to 31 s (450 k-points, 7 steps) on 4 vCPUs (Intel Xeon), summing to 68 s.", "Our DFT code, r²SCAN relaxation (6 atoms, 972 k-points, 6 steps): 25 s on 16 vCPUs (Intel Xeon).", "Our DFT code, r²SCAN single point with band energies (6 atoms, 480 k-points, bands at 375 k-points): 7 s on 16 vCPUs (Intel Xeon).", "Our DFT code, r²SCAN single point with density of states (6 atoms, 288 k-points, 2,304-point k-mesh for the density of states): 31 s on 4 vCPUs (Intel Xeon).", "Our DFT code, r²SCAN+SOC single point with density of states (6 atoms, 288 k-points, 2,304-point k-mesh for the density of states): 25 s on 16 vCPUs (Intel Xeon).", "Together these used 28 vCPU-minutes."]}}